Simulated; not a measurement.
{"formula": "Ba7Sc6Al2O19", "space_group": "P6_3/mmc", "property": "spin–orbit splittings at the band edges", "method": {"name": "r²SCAN with spin–orbit coupling", "program": "dft", "known_error": "In our tests on 11 semiconductors with no atom heavier than tellurium, r²SCAN's split-off energies were typically 5% under the measured ones (in Carrier and Wei, arXiv:cond-mat/0403409), while its gaps are usually too narrow, and its spin splittings have had only one test against measurement (Sakano et al., arXiv:1205.3005)."}, "notes": ["The bands, and so the gap, were made self-consistent with spin–orbit coupling, with no atom moved.", "The crystal has an inversion, which with time reversal keeps every level twofold, so no band's spins are split.", "The remaining notes are on the crystal's structure and ground state.", "The gap in r²SCAN is typically 20 to 30% too narrow, by our tests."], "structure": {"cell": {"a": 5.797, "c": 35.323}, "sites": [["Ba", "2b", 0, 0, 0.25], ["Ba", "4e", 0, 0, 0.0535], ["Ba", "4f", "1/3", "2/3", 0.107], ["Ba", "4f", "1/3", "2/3", 0.6723], ["Sc", "4e", 0, 0, 0.1483], ["Sc", "4f", "1/3", "2/3", 0.0052], ["Sc", "4f", "1/3", "2/3", 0.5787], ["Al", "4f", "1/3", "2/3", 0.2011], ["O", "2c", "1/3", "2/3", 0.25], ["O", "12k", 0.166, 0.332, 0.6123], ["O", "12k", 0.1684, 0.3368, 0.1848], ["O", "12k", 0.4952, 0.9904, 0.5381]], "relaxed_in": "r²SCAN", "starting_structure": "a calculated one from the Materials Project"}, "values": {"r²SCAN_gap_without_the_coupling_eV": 2.85, "r²SCAN_gap_with_the_coupling_eV": 2.85, "valence_top_at": "Γ", "conduction_bottom_at": "Γ", "valence_spin_splitting_meV": 0, "valence_spin_splitting_coefficient_α_eV_Å": 0, "conduction_spin_splitting_meV": 0, "conduction_spin_splitting_coefficient_α_eV_Å": 0}, "ground_state": {"method": "r²SCAN", "program": "dft", "energy_above_hull_meV_per_atom": 0, "magnetic_order": "none"}, "notes_on_the_results": {"notes": ["Without the coupling, neither edge is a threefold level that lies clear of the other bands, so no split-off energy is given."]}, "run_times": {"this_property": ["r²SCAN+SOC single point with band energies (68 atoms, 16 k-points, with a search for the band edges over many further k-points): 87 s on 16 vCPUs (AMD EPYC)."]}}